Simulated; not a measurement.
{"formula": "KCdNpBr6", "space_group": "P-31c", "property": "magnetic ground state among collinear orders", "method": {"name": "r²SCAN+U (U = 1 eV on Np)", "program": "dft", "known_error": "Our tests don't give its error for the magnetic order of a compound of Np or Pu, and it can choose the wrong order, or give one to a crystal that really has none."}, "notes": ["The moments are spins alone, and a site's is that within a sphere whose radius is about 0.4 of its atom's shortest bond.", "The values with spin–orbit coupling rest on a further run, with no atom moved and the spins started along c. All the others leave it out. A small change in an actinide's spin doesn't show that the coupling matters little.", "The moments on neptunium are the spins alone, without the orbital moment, which opposes the spin and is usually as large or larger. The real moments on neptunium, and their order, may be quite different, or they may vanish.", "With spin–orbit coupling a gap in r²SCAN+U is usually too narrow, so it needn't be nearer the real one than the gap without."], "caution": "Some of these results are doubtful; see the notes after them.", "structure": {"cell": {"a": 7.365, "c": 14.178}, "sites": [["K", "2b", 0, 0, 0], ["Cd", "2c", "1/3", "2/3", 0.25], ["Np", "2d", "2/3", "1/3", 0.25], ["Br", "12i", 0.0126, 0.3721, 0.1351]], "relaxed_in": "r²SCAN+U (U = 1 eV on Np)", "starting_structure": "a calculated one from the Alexandria database"}, "values": {"magnetic_order": "ferromagnetic", "kind_of_order_is_decided_in_this_method": false, "net_moment_μB_per_formula_unit": 4.0, "magnetisation_T": 0.14, "site_moments_μB": {"Np": 3.78}, "with_spin_orbit": {"sizes_of_spin_moments_μB": {"Np": 3.66}, "net_spin_moment_μB_per_formula_unit": 3.89}, "without_it_on_the_same_k_points": {"sizes_of_spin_moments_μB": {"Np": 3.78}, "net_spin_moment_μB_per_formula_unit": 4.0}, "list_of_orders": [{"order": "spins opposed in none of the Np–Np pairs at 7.34 Å and half at 8.27 Å", "energy_meV_per_magnetic_atom": 0.0}, {"order": "parallel spins", "energy_meV_per_magnetic_atom": 0}, {"order": "spins opposed in none of the Np–Np pairs at 7.34 Å and all at 8.27 Å", "energy_meV_per_magnetic_atom": 0.0}, {"order": "spins opposed in half of the Np–Np pairs at 7.34 Å and half at 8.27 Å", "energy_meV_per_magnetic_atom": 0.0}, {"order": "spins opposed in all of the Np–Np pairs at 7.34 Å and none at 8.27 Å", "energy_meV_per_magnetic_atom": 0.1}]}, "ground_state": {"method": "r²SCAN+U", "program": "dft", "energy_above_hull_meV_per_atom": 34}, "notes_on_the_results": {"notes": ["By their coarse meshes of k-points, the list's energies can be several meV off.", "The magnetic order is undecided, since the lowest states are too close to rank with confidence. One of them has opposed spins and no net moment, and the values are for another. The spins lie 7.3 Å or more apart and hardly couple, so they would be paramagnetic at all but the lowest temperatures.", "This is the lowest state found from nine collinear starts. The list's distances and energies, per Np, are from rougher runs with fewer k-points, on the structure relaxed from parallel spins. In the rougher runs, an opposed order at +0.1 meV per Np has a gap in r²SCAN+U that is 0.09 eV wider than parallel spins'. The list leaves out further states, from 0.0 up.", "An order of the f orbitals strains the crystal by up to 0.8% and shifts atoms by up to 0.04 Å, which is averaged out in the structure that is given.", "The electrons with a U may settle in several states, and this is the lowest that a search found in this cell. The orbitals with a U have less symmetry than the starting structure, and the atoms were free to follow. A run that starts from free atoms' orbitals, with high parallel spins, ends instead in another insulating state. That lies 6 meV per atom above the lowest state that a search of the orbitals finds, with both on a starting guess that a learned potential had relaxed and DFT hadn't."]}}